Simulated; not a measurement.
{"property": "segregation of a dopant, solute or vacancy to a planar fault", "host": "Au", "host_structure": "fcc", "fault": "intrinsic stacking fault on (1 1 1)", "guest": "Mg on a site of Au", "series": ["Guests on sites of Au at the intrinsic stacking fault on (1 1 1) in fcc Au"], "definition": "A segregation energy is that of the cell with the guest at a site, less that with it at the reference, 13.1 Å from the fault's middle. A negative one means that the fault binds the guest.", "method": "r²SCAN in VASP 6.6.1, with plane waves and PAW, in a fixed periodic cell of 132 sites, in which the faults lie 26 Å apart and the guest 10.1 Å from its images. The learned potential PET-MAD, which knows no charge, relaxed 15 starts, with the guest or its neighbours pushed off each site. r²SCAN relaxed every atom, from each ideal site, with no shake to break a start's symmetry. It took the PAW files Au and Mg, and our own optimiser moved the atoms. Any Bader charges are critic2's, on VASP's grid, and any moments are within the PAW spheres. The plane waves had a cutoff of 350 eV, with Gaussian smearing of 0.2 eV, and energies are taken to zero width. It was relaxed on 4×4×1 k-points, and its energy is on 6×6×2. Each final structure was run with and without spin, on the coarser mesh, and the lower state kept. PBEsol and RPBE repeated the main sites as single points on r²SCAN's structures, at 350 and 350 eV. The structures were scaled by 0.989 for PBEsol and 1.017 for RPBE, which brings the pure host to that functional's own volume. There is no spin–orbit coupling, and no vibration or temperature. Neighbours are listed out to 3.56 Å, or to 1.22 times the nearest one's distance if that is more. The clean fault's and the perfect crystal's values are from smaller cells, with their own meshes and cutoffs.", "known_errors": "No segregation energy has been checked directly. The changes that they imply in an intrinsic fault's energy missed their check against four measured alloys of Cu and Ag, with 5 to 10% of solute: all fell, as measured, but the median error was 75% (8 mJ/m²), and the three of Cu fell too far. Wider or longer cells, or denser k-meshes, moved the energies of ten substitutional solutes in nonmagnetic elemental metals by 0.005 eV (5%) on average, and at most by 0.02. Larger cells weren't tried in compounds. A search with three times the starts and no symmetry changed one of 13 cases drawn at random, none of them an interstitial, by over 0.01 eV. That was Ni in TiN, by 0.06, which can leave its site in several directions. A metal's expansion is an estimate, corrected by the finer mesh's stress and a guessed stiffness, and can differ by 0.05 Å from its relaxed structure's. Any checks and tests that are quoted were made in another program, our DFT code, on like cells. On six nonmagnetic solutes in metals, the two programs' segregation energies differed on average by 0.005 eV (6%) in r²SCAN, and 0.006 (9%) in PBEsol and RPBE.", "segregation_energy_on_the_site_nearest_the_fault's_middle_eV": {"r2SCAN": -0.01, "PBEsol": -0.023, "RPBE": -0.012}, "agreement": "A method is within 0.01 of zero, so the sign is unsure. They span 0.013, or 87% of their mean size.", "sites": [{"height_ang": -1.2, "segregation_energy_eV": {"r2SCAN": -0.01, "PBEsol": -0.023, "RPBE": -0.012}, "r2SCAN": {"without_the_guest": {"stacking": "hexagonal", "neighbours_ang": "6 Au at 2.918, 3 Au at 2.926, 3 Au at 2.936"}, "neighbours_ang": "6 Au at 2.890, 6 Au at 2.902", "move_off_the_site_ang": 0.01, "bader_charge_e": 1.6, "segregation_on_the_coarser_mesh_eV": -0.019}}, {"height_ang": -3.59, "segregation_energy_eV": {"r2SCAN": -0.01, "PBEsol": -0.017, "RPBE": -0.009}, "r2SCAN": {"without_the_guest": {"stacking": "cubic", "neighbours_ang": "9 Au at 2.918, 3 Au at 2.926"}, "neighbours_ang": "6 Au at 2.889, 6 Au at 2.896", "move_off_the_site_ang": 0.01, "bader_charge_e": 1.6, "segregation_on_the_coarser_mesh_eV": -0.021}}, {"height_ang": -5.98, "segregation_energy_eV": {"r2SCAN": -0.001}, "r2SCAN": {"without_the_guest": {"stacking": "cubic", "neighbours_ang": "12 Au at 2.918"}, "neighbours_ang": "12 Au at 2.890", "move_off_the_site_ang": 0.0, "bader_charge_e": 1.6, "segregation_on_the_coarser_mesh_eV": -0.009}}, {"height_ang": -10.74, "segregation_energy_eV": {"r2SCAN": 0.001}, "r2SCAN": {"without_the_guest": {"stacking": "cubic", "neighbours_ang": "12 Au at 2.918"}, "neighbours_ang": "12 Au at 2.891", "move_off_the_site_ang": 0.0, "bader_charge_e": 1.6, "segregation_on_the_coarser_mesh_eV": 0.0}}, {"height_ang": -13.13, "role": "the reference", "stands_at_eV": 0.0, "r2SCAN": {"without_the_guest": {"stacking": "cubic", "neighbours_ang": "12 Au at 2.918"}, "neighbours_ang": "12 Au at 2.891", "move_off_the_site_ang": 0.0, "bader_charge_e": 1.6}}], "change_in_the_fault's_energy_for_each_percent_of_those_sites_mJ_per_m2": {"about": "It's an estimate for dilute guests spread at random, with no segregation. One part sums the energies on the 6 atomic planes of Au nearest the fault, and is uncertain by about 0.7, from the reference alone. The other is from the fault's own stress, as each per cent changes the lattice by −0.015%, taken as alike along all axes.", "r2SCAN": -1.1, "its_parts": {"from_the_sites": -0.9, "from_the_lattice": -0.2}}, "relaxation_volume_at_the_reference_from_the_cell's_pressure_r2SCAN_ang3": -0.8, "clean_fault_r2SCAN": {"energy_mJ_per_m2": 30.9, "expansion_along_the_normal_ang": 0.04, "volume_for_each_site_ang3": 17.6}, "perfect_crystal_r2SCAN": {"space_group": "Fm-3m (225)", "unstrained_cell_to_which_the_indices_refer": {"a_ang": 4.127, "b_ang": 4.127, "c_ang": 4.127, "alpha": 90.0, "beta": 90.0, "gamma": 90.0}, "bulk_modulus_at_fixed_shape_and_sites_GPa": 155}, "structures_r2SCAN": {"about": "The atoms are those nearest the guest, in Å from it, with z along the fault's normal.", "cell_ang": [[8.754, -5.054, 0.0], [0.0, 10.108, 0.0], [0.0, 0.0, 26.255]], "at_a_height_of_-1.2_ang": ["Mg 0.000 0.000 0.000", "Au 1.445 2.502 -0.010", "Au 2.890 0.000 -0.010", "Au -1.444 -2.503 -0.010", "Au 1.444 -2.503 -0.010", "Au -2.890 0.000 -0.010", "Au -1.445 2.502 -0.010", "Au 1.450 0.837 2.370", "Au 0.000 -1.674 2.370", "Au -1.450 0.837 2.370", "Au 1.445 0.835 -2.375", "Au 0.000 -1.669 -2.375", "Au -1.445 0.835 -2.375", "Au -2.914 -1.682 2.395", "Au 2.914 -1.682 2.395", "Au 0.000 3.365 2.395", "Au -2.915 -1.683 -2.400", "Au 2.915 -1.683 -2.400", "Au 0.000 3.366 -2.400", "Au 0.000 0.000 4.782", "Au -4.376 -2.527 -0.010", "Au 0.000 5.053 -0.010", "Au 4.376 -2.527 -0.010", "Au 1.458 -4.215 2.393", "Au -2.921 3.370 2.393", "Au 1.456 -4.214 -2.402", "Au -2.921 3.368 -2.402", "Au -1.456 -0.841 -4.781", "Au 0.000 1.682 -4.781", "Au 1.456 -0.841 -4.781"], "at_the_reference": ["Mg 0.000 0.000 0.000", "Au 1.445 2.502 0.000", "Au 2.889 0.000 0.000", "Au -1.445 -2.502 0.000", "Au 1.445 -2.502 0.000", "Au -2.889 0.000 0.000", "Au -1.445 2.502 0.000", "Au 1.446 0.835 -2.362", "Au -1.446 -0.835 2.362", "Au 1.446 -0.835 2.362", "Au 0.000 -1.670 -2.362", "Au 0.000 1.670 2.362", "Au -1.446 0.835 -2.362", "Au 2.916 1.683 2.383", "Au -2.916 -1.683 -2.383", "Au 0.000 -3.367 2.383", "Au 2.916 -1.683 -2.383", "Au -2.916 1.683 2.383", "Au 0.000 3.367 -2.383", "Au 1.457 0.841 4.764", "Au -1.457 -0.841 -4.764", "Au 0.000 -1.682 4.764", "Au 1.457 -0.841 -4.764", "Au -1.457 0.841 4.764", "Au 0.000 1.682 -4.764", "Au -4.376 -0.845 2.380", "Au 2.920 3.367 -2.380", "Au -2.920 -3.367 2.380", "Au 4.376 0.845 -2.380", "Au -1.456 -4.212 -2.380"]}, "run_times": ["r²SCAN relaxation of the perfect crystal, in VASP (1 atoms): 424 s on 16 vCPUs (AMD EPYC).", "r²SCAN relaxation of a fault, with single points of it and of the perfect crystal, in VASP (11 atoms): 1,993 s on 32 vCPUs (AMD EPYC).", "a search of a guest's sites and forms on the learned potential PET-MAD (132 atoms): 57 s on 16 vCPUs (AMD EPYC).", "r²SCAN runs of the wide cell without a guest, in VASP, 2 runs (132 atoms): 4,296 to 7,513 s each on 32 vCPUs (AMD EPYC).", "r²SCAN relaxation and single point of a guest at one site, in VASP, 5 runs (132 atoms): 6,517 to 8,171 s each on 32 vCPUs (AMD EPYC).", "PBEsol search for the perfect crystal's volume, in VASP (1 atoms): 59 s on 16 vCPUs (Intel Xeon).", "PBEsol single points on r²SCAN's structures, in VASP, 3 runs (132 atoms): 2,571 to 3,201 s each on 32 vCPUs (AMD EPYC).", "RPBE search for the perfect crystal's volume, in VASP (1 atoms): 77 s on 16 vCPUs (Intel Xeon).", "RPBE single points on r²SCAN's structures, in VASP, 3 runs (132 atoms): 3,637 to 3,972 s each on 32 vCPUs (AMD EPYC)."]}